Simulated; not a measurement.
{"formula": "C2H6N8O3", "space_group": "P-1", "property": "orbital make-up of the electronic states", "method": {"name": "r²SCAN+rVV10, with Löwdin's projections of the states", "program": "our DFT code", "known_error": "In our tests on 61 crystals, our DFT code and VASP agreed within 0.05 eV on a centre and 1 point on a share nine times in ten, but another choice of orbitals often changes a share by 10 to 60% of itself, and typically moves a centre by 0.1 eV, or by 0.3 for an early metal's d and 0.7 for a metal's p."}, "notes": ["Our DFT code projects the states on free atoms' orbitals, made orthogonal by Löwdin's method, and our own script averages over energy, so counts and shares are approximate.", "A shell's centre is the mean energy of the middle 80% of its filled states, over all its element's atoms, and its marks are the means around their 10% and 90% points. Its count includes its share of the bonds, so a formally empty shell has one too.", "Energies are from the valence-band top, and states are counted down to −12 eV. A shell may have gaps between its marks, so its centre is a mean and needn't be a level. Weight in a distant band can pull a mark far out, and the centre too.", "The shares of the highest filled and the lowest empty state are means over any states that are degenerate with them. Those within 0.3 eV can differ, since a flatter band nearby can outweigh that state.", "The rest of the states lies in shells that aren't named, such as most elements' outer s, or in no orbital, as between the atoms.", "The remaining notes are on the crystal's structure and ground state.", "In a crystal of molecules, the gap in r²SCAN+rVV10 was typically 35 to 45% narrower than by G₀W₀ in our tests."], "caution": "Some of these results are doubtful; see the notes after them.", "structure": {"cell": {"a": 5.876, "b": 7.514, "c": 8.205, "alpha": 79.47, "beta": 89.37, "gamma": 82.94}, "sites": [["C", "2i", 0.244, 0.0259, 0.3303], ["C", "2i", 0.2581, 0.5369, 0.8147], ["H", "2i", 0.2188, 0.2692, 0.8464], ["H", "2i", 0.2286, 0.3531, 0.0283], ["H", "2i", 0.2561, 0.4524, 0.5917], ["H", "2i", 0.2469, 0.6678, 0.012], ["H", "2i", 0.2891, 0.804, 0.8249], ["H", "2i", 0.2884, 0.6805, 0.5829], ["O", "2i", 0.2443, 1.0009, 0.0585], ["O", "2i", 0.2498, 0.0779, 0.7178], ["O", "2i", 0.2642, 0.7535, 0.246], ["N", "2i", 0.2103, 0.3789, 0.9033], ["N", "2i", 0.2278, 0.2492, 0.4537], ["N", "2i", 0.2284, 0.2064, 0.3041], ["N", "2i", 0.2438, 0.0901, 0.5624], ["N", "2i", 0.2511, 0.9203, 0.2022], ["N", "2i", 0.2546, 0.9461, 0.4895], ["N", "2i", 0.2826, 0.5546, 0.6517], ["N", "2i", 0.2832, 0.6762, 0.8903]], "relaxed_in": "r²SCAN+rVV10", "starting_structure": "a measured one from the Crystallography Open Database"}, "values": {"filled_shells": {"C 2p": {"electrons_per_atom": 1.9, "centre_eV": -6.41, "lower_mark_eV": -10.7, "upper_mark_eV": -1.9}, "H 1s": {"electrons_per_atom": 0.5, "centre_eV": -7.65, "lower_mark_eV": -10.5, "upper_mark_eV": -6.1}, "O 2p": {"electrons_per_atom": 4.4, "centre_eV": -3.64, "lower_mark_eV": -8.4, "upper_mark_eV": -1.1}, "N 2p": {"electrons_per_atom": 3.3, "centre_eV": -5.4, "lower_mark_eV": -10.1, "upper_mark_eV": -0.9}}, "shares_within_0.3_eV_of_the_valence_band_top_percent": {"O 2p": 53, "N 2p": 37, "C 2p": 9, "the rest": 1}, "shares_within_0.3_eV_of_the_conduction_band_bottom_percent": {"N 2p": 49, "O 2p": 47, "C 2p": 2, "the rest": 3}, "shares_of_the_highest_filled_state_percent": {"O 2p": 53, "N 2p": 38, "C 2p": 8, "the rest": 1}, "shares_of_the_lowest_empty_state_percent": {"N 2p": 49, "O 2p": 46, "C 2p": 2, "the rest": 3}}, "ground_state": {"method": "r²SCAN+rVV10", "program": "our DFT code", "energy_above_hull_meV_per_atom": 398, "magnetic_order": "none"}, "notes_on_the_results": {"notes": ["What a shell has below the lowest energy that is counted, as in the 2s bands of N, O and F, is left out, so its count can be short. That limit may run through a band here, so the marks and centres of C 2p, H 1s and N 2p may depend on it."]}, "run_times": {"this_property": ["Our DFT code, r²SCAN+rVV10 single point with density of states (38 atoms, 60 k-points, 560-point k-mesh for the density of states): 75 s on 16 vCPUs (AMD EPYC)."]}}